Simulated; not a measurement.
{"material": "amorphous SiO₂/largely crystalline HfO₂ with an oxide layer of 50% Ca and 50% Sc", "family": "dipole layers between amorphous silica and largely crystalline hafnia", "design": {"dopant": "Sc", "codopant": "Ca", "share": 50}, "added_cations_1e14_per_cm2": {"Ca": 3.63, "Sc": 3.63}, "method": "Learned potentials made this structure. NEP89 quenched the two films, and PET-MAD relaxed them, and then, with every mass set to 25 u, melted the middle of the stack at 5000 K, held it at 3200 K for 4.5 ps, cooled it to 1400 K in 9 ps and then to 100 K, and relaxed it. r²SCAN at 500 eV (PAW, Γ point, dipole correction) then relaxed it for up to 12 steps, towards 0.12 eV/Å. Atoms tagged 0 stayed where the potentials put them, and those tagged 2 moved as one body. The undoped stacks' and crystalline oxides' values were calculated beforehand in the DFT code, with the same PAW files. A threshold shift is the vacuum step of a blank, which is the same stack with a layer of HfO₂, less this stack's.", "check_against_measurements": "This method missed its check: for six elements, differences between mean shifts were 0.32 V off, where 0.25 was allowed and predicting no change gives 0.44. That supports a large change's direction, and not its size. The other quantities are unchecked. No measured shift was compared for Ca. Measured with Sc alone, in other stacks: −0.05 V for a whole film of its oxide, with fixed charge taken out (Adachi et al., ECS Transactions 11(4), 157, 2007).", "limits": "There is no silicon channel, gate metal or fixed charge, and the layer was put at the interface by hand. The potentials have no explicit long-range electrostatics. PET-MAD's energies favour large dipoles more than r²SCAN's do, so it probably exaggerates differences between layers. The slab's free faces can set its gap. The melt's height is fixed by an assumed volume for each oxide, which the added thickness mostly repeats.", "note": "This is one small glass. Its step scatters from glass to glass by 0.6 to 1.2 V, depending on the layer, so only the mean of many is a prediction. A state's shares are as the DFT code divides it among the atoms, and another division would give other shares.", "zero_of_the_shifts": "The blank only adds HfO₂ to HfO₂, which should shift nothing, yet its vacuum step lies 0.26 ± 0.05 V from that of the stack with no layer, for an unknown cause. So the zero of these shifts is unsure by about that much, and those from the blank were mostly more negative than the measured ones.", "threshold_shift_of_all_cells_V": {"mean": -0.496, "standard_error": 0.076, "cells": 128, "mean_from_the_stack_with_no_layer": -0.231}, "r2SCAN": {"vacuum_step_hafnia_less_silica_eV": -0.636, "slab_gap_eV": 3.818, "highest_filled_state_shares": {"O": 0.95, "Si": 0.0, "Hf": 0.04, "Ca": 0.0, "Sc": 0.01}, "lowest_empty_state_shares": {"O": 0.4, "Si": 0.1, "Hf": 0.01, "Ca": 0.02, "Sc": 0.46}, "threshold_shift_V": -0.34, "largest_force_left_eV_per_angstrom": 0.072, "dopants": {"Ca": {"effective_coordination_number": 5.17, "oxygen_bond_angstrom": 2.381, "share_of_its_oxygens_on_Si": 0.59, "share_of_its_oxygens_on_Hf": 0.64}, "Sc": {"effective_coordination_number": 4.07, "oxygen_bond_angstrom": 2.023, "share_of_its_oxygens_on_Si": 0.56, "share_of_its_oxygens_on_Hf": 0.5}}, "Si_O_Si_bridges": 38, "oxygens_on_one_Si": 20, "O_O_bonds": 0}, "structure_from_the_learned_potentials": {"cell_angstrom": [10.5, 10.5, 29.0], "elements": "O O O O O O Si O Si Si Si O O O O O Si Si Si O O O O O O Si Si Si O O O Si O O O O Si O O O O Si O O O O Si Si O O Si Si O O Si O O O O O Si Si Si Si O O O Si O O O Si O O Hf O O Hf O Hf O O O Hf O Hf O O O O Hf O Hf Hf Hf Hf O O O O O O Hf O O O Hf O Hf O O O O Hf O O Hf Hf O O O Hf O O Hf O Hf O O O Hf Hf O O O Hf Hf O O O O Hf O O Ca Ca O O O O O O Sc O O Ca Sc Sc Ca Sc O O", "tags": "101110011011010001010010011000100001011110010000100011110011111001010101211122122221221112212111211211222111121122221212211221122111221221112221111111111111111111", "positions_angstrom": [[8.154, 2.594, 10.13], [5.072, 6.774, 6.645], [7.444, 3.098, 14.377], [8.526, 8.999, 17.308], [2.584, 9.793, 18.669], [7.881, 7.636, 6.308], [1.552, 8.604, 6.651], [5.256, 7.503, 17.855], [3.741, 6.141, 9.94], [4.148, 9.952, 6.483], [6.997, 2.08, 15.63], [5.916, 9.026, 10.843], [2.979, 3.093, 6.552], [0.899, 6.419, 14.132], [3.766, 5.393, 8.375], [9.77, 1.144, 8.74], [4.413, 2.364, 6.784], [6.761, 10.368, 11.248], [8.202, 1.289, 9.144], [3.28, 5.019, 11.016], [1.189, 4.68, 8.134], [5.832, 3.13, 6.476], [3.063, 7.638, 10.171], [2.469, 7.542, 7.515], [9.342, 5.638, 5.587], [0.764, 2.453, 15.959], [4.279, 0.942, 11.896], [9.357, 4.074, 6.034], [6.7, 7.83, 8.5], [0.802, 9.751, 7.514], [0.812, 6.759, 10.047], [0.252, 5.694, 8.995], [4.373, 0.968, 5.936], [9.897, 6.681, 7.995], [2.63, 5.498, 6.052], [7.762, 7.223, 10.769], [3.447, 0.871, 8.937], [5.158, 4.561, 13.429], [0.922, 9.578, 9.953], [10.035, 3.166, 12.028], [7.936, 4.725, 11.606], [7.42, 2.819, 6.756], [1.883, 1.278, 8.754], [3.664, 2.396, 12.274], [0.444, 3.66, 5.946], [4.423, 2.023, 8.372], [1.805, 4.212, 6.678], [0.62, 0.262, 8.753], [7.539, 10.344, 12.659], [3.784, 10.035, 8.076], [9.432, 7.019, 6.455], [6.34, 7.835, 6.922], [4.458, 10.428, 13.137], [9.864, 4.676, 9.867], [6.38, 7.665, 10.074], [7.066, 3.076, 16.918], [8.34, 2.939, 5.348], [7.462, 1.465, 7.689], [9.678, 6.681, 12.376], [3.562, 0.464, 10.504], [0.221, 7.621, 13.259], [8.153, 6.312, 12.035], [5.199, 7.566, 16.218], [3.541, 6.37, 7.1], [8.438, 3.956, 7.432], [7.749, 0.006, 9.961], [2.795, 9.296, 5.778], [9.054, 3.743, 10.889], [5.598, 9.187, 6.358], [1.279, 8.213, 12.146], [0.24, 7.899, 5.911], [1.521, 8.149, 10.537], [7.81, 3.089, 21.634], [4.44, 0.209, 17.422], [9.653, 7.561, 18.292], [1.605, 9.737, 15.954], [7.81, 10.09, 21.635], [3.972, 1.335, 22.131], [5.599, 1.358, 15.203], [1.306, 6.584, 23.226], [7.854, 1.337, 23.592], [10.338, 6.586, 21.833], [10.337, 3.086, 21.835], [10.44, 2.93, 19.313], [2.601, 4.835, 23.603], [1.307, 3.084, 23.227], [1.119, 7.828, 19.172], [3.934, 5.296, 19.911], [1.496, 1.538, 19.462], [7.854, 4.837, 23.59], [6.561, 3.084, 23.221], [9.449, 8.702, 20.023], [9.224, 4.835, 22.119], [6.713, 5.049, 14.563], [3.129, 1.543, 18.19], [8.257, 10.146, 19.057], [0.16, 1.335, 23.647], [2.268, 1.96, 16.351], [10.426, 10.196, 18.041], [5.414, 1.334, 23.652], [2.632, 6.202, 17.699], [5.447, 5.921, 15.938], [1.307, 10.084, 23.227], [0.16, 4.836, 23.649], [2.56, 6.588, 21.645], [0.025, 1.234, 15.152], [8.043, 4.82, 17.786], [8.446, 5.353, 15.757], [5.017, 9.968, 19.208], [10.336, 10.084, 21.836], [4.24, 1.186, 19.986], [6.667, 0.754, 18.933], [5.085, 10.085, 21.839], [6.56, 6.584, 23.22], [2.601, 1.338, 23.604], [5.413, 8.334, 23.652], [6.037, 6.949, 19.66], [9.224, 1.335, 22.119], [0.899, 4.567, 19.885], [2.559, 3.089, 21.644], [7.811, 6.589, 21.634], [2.074, 6.062, 19.655], [6.179, 5.02, 18.744], [2.602, 8.337, 23.601], [3.973, 8.334, 22.13], [6.742, 8.827, 19.601], [10.104, 9.78, 15.937], [5.414, 4.834, 23.652], [7.853, 8.336, 23.589], [0.28, 7.714, 16.564], [2.193, 8.309, 17.233], [0.892, 10.086, 19.747], [0.159, 8.334, 23.649], [5.085, 3.085, 21.839], [7.917, 6.656, 18.742], [6.561, 10.084, 23.221], [9.224, 8.335, 22.119], [0.744, 3.816, 15.035], [9.468, 1.135, 20.005], [4.299, 8.205, 20.094], [5.085, 6.584, 21.838], [3.972, 4.834, 22.131], [2.559, 10.091, 21.645], [4.156, 3.196, 18.052], [9.035, 1.646, 13.471], [6.132, 2.811, 19.527], [10.012, 5.601, 17.783], [3.694, 8.096, 15.912], [10.018, 8.797, 14.131], [5.821, 1.226, 11.305], [7.241, 6.485, 13.336], [7.972, 0.721, 15.417], [4.379, 5.073, 17.804], [6.168, 8.525, 15.383], [8.617, 3.741, 19.323], [1.326, 4.47, 12.846], [6.403, 10.172, 14.371], [10.458, 5.622, 15.813], [3.488, 0.257, 15.23], [4.82, 3.893, 11.759], [5.327, 6.429, 10.274], [10.475, 2.826, 17.337]]}, "structure_after_r2SCAN": {"cell_angstrom": [10.5, 10.5, 29.0], "elements": "O O O O O O Si O Si Si Si O O O O O Si Si Si O O O O O O Si Si Si O O O Si O O O O Si O O O O Si O O O O Si Si O O Si Si O O Si O O O O O Si Si Si Si O O O Si O O O Si O O Hf O O Hf O Hf O O O Hf O Hf O O O O Hf O Hf Hf Hf Hf O O O O O O Hf O O O Hf O Hf O O O O Hf O O Hf Hf O O O Hf O O Hf O Hf O O O Hf Hf O O O Hf Hf O O O O Hf O O Ca Ca O O O O O O Sc O O Ca Sc Sc Ca Sc O O", "tags": "101110011011010001010010011000100001011110010000100011110011111001010101211122122221221112212111211211222111121122221212211221122111221221112221111111111111111111", "positions_angstrom": [[8.143, 2.585, 10.121], [5.072, 6.774, 6.645], [7.539, 2.92, 14.136], [8.598, 8.826, 17.115], [2.671, 9.577, 18.483], [7.881, 7.636, 6.308], [1.552, 8.604, 6.651], [5.277, 7.306, 17.673], [3.767, 6.101, 9.945], [4.148, 9.952, 6.483], [7.063, 1.951, 15.407], [5.906, 8.985, 10.803], [2.979, 3.093, 6.552], [0.988, 6.251, 13.966], [3.766, 5.393, 8.375], [9.77, 1.144, 8.74], [4.413, 2.364, 6.784], [6.751, 10.329, 11.181], [8.202, 1.289, 9.144], [3.323, 4.942, 10.982], [1.189, 4.68, 8.134], [5.832, 3.13, 6.476], [3.115, 7.608, 10.156], [2.469, 7.542, 7.515], [9.342, 5.638, 5.587], [0.873, 2.271, 15.774], [4.296, 0.884, 11.866], [9.357, 4.074, 6.034], [6.7, 7.83, 8.5], [0.802, 9.751, 7.514], [0.863, 6.755, 10.003], [0.252, 5.694, 8.995], [4.373, 0.968, 5.936], [9.897, 6.681, 7.995], [2.63, 5.498, 6.052], [7.779, 7.183, 10.734], [3.447, 0.871, 8.937], [5.293, 4.452, 13.256], [0.951, 9.57, 9.943], [10.106, 3.078, 11.93], [7.976, 4.68, 11.603], [7.42, 2.819, 6.756], [1.883, 1.278, 8.754], [3.666, 2.326, 12.259], [0.444, 3.66, 5.946], [4.423, 2.023, 8.372], [1.805, 4.212, 6.678], [0.62, 0.262, 8.753], [7.583, 10.279, 12.547], [3.784, 10.035, 8.076], [9.432, 7.019, 6.455], [6.34, 7.835, 6.922], [4.533, 10.301, 13.018], [9.854, 4.673, 9.84], [6.391, 7.619, 10.067], [7.089, 3.0, 16.649], [8.34, 2.939, 5.348], [7.462, 1.465, 7.689], [9.745, 6.61, 12.236], [3.556, 0.43, 10.482], [0.292, 7.481, 13.16], [8.201, 6.276, 11.992], [5.259, 7.366, 16.039], [3.541, 6.37, 7.1], [8.438, 3.956, 7.432], [7.728, -0.023, 9.89], [2.795, 9.296, 5.778], [9.087, 3.714, 10.871], [5.598, 9.187, 6.358], [1.347, 8.175, 12.107], [0.24, 7.899, 5.911], [1.575, 8.135, 10.505], [7.859, 2.877, 21.41], [4.49, 0.011, 17.207], [9.71, 7.373, 18.091], [1.685, 9.538, 15.786], [7.858, 9.878, 21.41], [4.02, 1.123, 21.907], [5.669, 1.222, 15.011], [1.355, 6.372, 23.002], [7.903, 1.125, 23.367], [10.387, 6.374, 21.608], [10.386, 2.874, 21.61], [10.506, 2.711, 19.127], [2.65, 4.623, 23.378], [1.355, 2.872, 23.003], [1.19, 7.629, 18.974], [3.965, 5.076, 19.691], [1.553, 1.325, 19.257], [7.902, 4.624, 23.365], [6.61, 2.872, 22.997], [9.512, 8.496, 19.811], [9.272, 4.623, 21.894], [6.852, 4.886, 14.413], [3.202, 1.346, 18.004], [8.3, 9.954, 18.87], [0.209, 1.123, 23.423], [2.365, 1.76, 16.157], [10.511, 10.012, 17.856], [5.463, 1.122, 23.428], [2.667, 5.961, 17.474], [5.568, 5.735, 15.769], [1.356, 9.872, 23.003], [0.208, 4.624, 23.424], [2.609, 6.376, 21.421], [0.122, 1.06, 14.975], [8.117, 4.645, 17.595], [8.595, 5.148, 15.557], [5.069, 9.748, 18.988], [10.385, 9.872, 21.611], [4.309, 0.975, 19.772], [6.721, 0.556, 18.684], [5.133, 9.872, 21.615], [6.609, 6.371, 22.996], [2.65, 1.126, 23.379], [5.462, 8.121, 23.428], [6.106, 6.745, 19.473], [9.273, 1.123, 21.895], [0.934, 4.367, 19.708], [2.608, 2.877, 21.42], [7.86, 6.376, 21.41], [2.117, 5.845, 19.433], [6.242, 4.83, 18.572], [2.65, 8.125, 23.376], [4.022, 8.122, 21.905], [6.796, 8.627, 19.394], [10.184, 9.618, 15.797], [5.462, 4.622, 23.428], [7.902, 8.124, 23.364], [0.361, 7.521, 16.383], [2.278, 8.096, 17.035], [0.974, 9.862, 19.553], [0.208, 8.121, 23.425], [5.134, 2.872, 21.615], [7.967, 6.481, 18.51], [6.61, 9.871, 22.997], [9.273, 8.122, 21.894], [0.895, 3.636, 14.865], [9.506, 0.938, 19.797], [4.355, 7.988, 19.885], [5.134, 6.372, 21.613], [4.02, 4.622, 21.906], [2.608, 9.879, 21.42], [4.24, 2.987, 17.855], [9.15, 1.472, 13.308], [6.193, 2.615, 19.329], [10.09, 5.411, 17.62], [3.75, 7.852, 15.69], [10.045, 8.634, 14.011], [5.821, 1.203, 11.238], [7.321, 6.451, 13.308], [8.046, 0.595, 15.268], [4.448, 4.865, 17.607], [6.229, 8.376, 15.275], [8.671, 3.515, 19.083], [1.513, 4.268, 12.736], [6.5, 10.018, 14.278], [10.6, 5.432, 15.674], [3.551, 0.058, 15.076], [4.893, 3.759, 11.639], [5.357, 6.373, 10.252], [10.582, 2.653, 17.144]]}, "run_times": ["melt and quench of 2 cells with the learned potential PET-MAD, 64 runs (162 atoms): 2,606 to 8,072 s each on 4 vCPUs (AMD EPYC, Intel Xeon).", "r²SCAN relaxation, 128 runs (162 atoms): 84 to 991 s each on 16 vCPUs (AMD EPYC, Intel Xeon).", "HSE06 single point, 4 runs (162 atoms): 425 to 813 s each on 16 vCPUs (AMD EPYC, Intel Xeon)."]}